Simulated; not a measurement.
{"layers_of": "dmap", "formula": "C5H12NO", "series": "Only the coverage changes.", "abbreviations": {"dmap": "1-dimethylamino-2-propoxide, C5H12NO"}, "face": "Ni(111)", "about": "Part of a network of reactions for the thermal atomic layer deposition of Ni on itself. The slab was cut from the crystal at rev-vdW-DF2's lattice (a = 3.497 Å), and is 6.1 Å thick, with its lowest 50% of atoms held. It's a magnet in rev-vdW-DF2, with up to 0.7 μB on an atom, and the learned potentials that proposed its structures take no spin. In rev-vdW-DF2's tests of this slab with Cl, CO and an adatom, a finer k-mesh than the energies' moved an energy of adsorption by up to 0.01 eV (0.8%), a wider cell (where the site was the same) by 0.007 eV (0.4%), and more held layers by 0.01 eV (0.6%), where the percentages are of those energies' mean size. r²SCAN+rVV10 makes the clean slab a stronger magnet than rev-vdW-DF2 does (0.81 μB an atom against 0.65), and can stand apart on it: counted from CH₄ and H₂, it puts a C atom 0.48 eV higher, against at most 0.13 on the pure metals without spin.", "method": "Plane-wave PAW DFT in our DFT code. rev-vdW-DF2 made the structures and vibrations, from starts that learned potentials proposed, and r²SCAN+rVV10, optB88-vdW and RPBE are single points on those structures. optB88-vdW is close kin to rev-vdW-DF2, so their agreement shows little. RPBE has no dispersion, so it binds large fragments too weakly, to the slab and to each other. A star marks what is adsorbed. Energies are electronic, with no zero-point energy unless they say so. PET-MAD ran with D3 dispersion. The slab is Ni64, with its lowest 32 atoms held, in a cell of 0.85 nm² by 27.5 Å, with a dipole correction. Its k-mesh is 2×2 shifted for structures and 3×3 shifted for energies, which are extrapolated from a Gaussian smearing of 0.2 eV. Each energy had a search for lower electronic states. rev-vdW-DF2's also tested for a magnet, and the other methods have spin only where it found one. Each layer is the lowest that was found with every copy whole and touching the slab, and with no atom of the slab over about 1.8 Å from its site. It has to repeat with the cell, so an order that doesn't fit is missed. Copies may not come within bonding distance, of about 1.25 single bonds, except by metal, Si or B atoms, or as bare P. Nothing here tests a layer against breaking up, or against a compound of the film. The cell holds only a few copies, and some counts can't pack evenly in it. So where the binding jumps, and by how much, depends on the cell as well as on the ligand. ", "known_errors": ["Against 9 binding energies of H, O and small molecules on Ru, Rh and Ir, derived from measurements, the mean absolute error was 0.33 eV (29% of the mean size) in rev-vdW-DF2, 0.49 (43%) in r²SCAN+rVV10, 0.33 (29%) in optB88-vdW and 0.29 (25%) in RPBE. In rev-vdW-DF2, all of them were too strong. RPBE's error is mostly that of NH₃ and two alkanes, which it binds too weakly or not at all. In rev-vdW-DF2, 7 differences between them of over 0.2 eV (0.61 on average) were 25% off, and 100% had the right sign. So rev-vdW-DF2 missed our pass mark (0.2 eV and 25%, with differences under 50% off and 85% right in sign). Trends between faces are barely tested. No measured case had a halogen, a precursor or a large ligand, or was on Mo or a compound.", "Against the 7 densest layers seen in vacuum on Ru and Rh, the mean absolute error was 0.10 of a layer (17% of the mean size) in rev-vdW-DF2, 0.14 (23%) in r²SCAN+rVV10, 0.10 (17%) in optB88-vdW and 0.08 (14%) in RPBE. Ours end where one more molecule binds by under 30 kT, partly at assumed temperatures, and Cl's and Br's were 56% and 31% too dense in rev-vdW-DF2, though slow sticking may limit the measured ones. Against 2 measured falls of binding with coverage on Ru, the mean absolute error was 0.18 eV (41% of the mean size) in rev-vdW-DF2, 0.15 (34%) in r²SCAN+rVV10, 0.18 (40%) in optB88-vdW and 0.07 (16%) in RPBE. So rev-vdW-DF2 met our pass mark (20% in the layers, and 0.2 eV and 50% in the falls). No measured case was of a large ligand, or on Mo or a compound.", "For 42 random fragments and faces, a search twice as long from another seed differed by 0.010 eV a copy on average over 216 counts (4% of their mean change with coverage), and 0.24 at worst, where no atom of the slab had moved by over 0.8 Å. Where one had, it was 0.037 eV a copy on average over 69 counts (11% of their mean change with coverage), and 0.23 at worst.", "In 54 random cases with no spin in the narrower cells, VASP's r²SCAN+rVV10 gave the changes in a copy's mean energy with coverage within 0.011 eV of this program's on average (2.4% of their mean size), and 0.05 eV at worst."], "search": "At each count the learned potential PET-MAD began 64 to 96 relaxations, of ordered and random arrangements and of changes to the lowest. Another learned potential also ranked the lowest, with short anneals. DFT relaxed up to 5 of each count, and a lower one may exist.", "reaction": "5 CH4(g) + H2O(g) + NH3(g) → dmap* + 6.5 H2(g)", "how_to_read": "A further copy's energy is the mean for those added since the row before. Structures have z from the clean slab's highest atom, and leave out H. Distances between copies leave out H.", "clean_face_in_rev-vdW-DF2": {"sides_Å": [[9.89, 0.0], [-4.95, 8.57]], "repeats_of_its_smallest_cell": 16, "work_function_eV": 5.33, "highest_atoms_Å": "Ni 1.24 0.71 -2.00; Ni 0.00 2.85 -2.00; Ni -1.23 5.00 -2.00; Ni -2.47 7.14 -2.00; Ni 3.71 0.71 -2.00; Ni 2.48 2.85 -2.00; Ni 1.24 4.99 -2.00; Ni 0.00 7.14 -2.00; Ni 6.18 0.71 -2.00; Ni 4.95 2.85 -2.00; Ni 3.71 4.99 -2.00; Ni 2.48 7.14 -2.00; Ni 8.66 0.71 -2.00; Ni 7.42 2.85 -2.00; Ni 6.18 4.99 -2.00; Ni 4.95 7.14 -2.00; Ni 0.00 0.00 0.00; Ni -1.23 2.14 0.00; Ni -2.47 4.28 0.00; Ni -3.71 6.42 0.00; Ni 2.47 0.00 0.00; Ni 1.24 2.14 0.00; Ni 0.00 4.28 0.00; Ni -1.23 6.42 0.00; Ni 4.95 0.00 0.00; Ni 3.71 2.14 0.00; Ni 2.47 4.28 0.00; Ni 1.24 6.42 0.00; Ni 7.42 0.00 0.00; Ni 6.18 2.14 0.00; Ni 4.95 4.28 0.00; Ni 3.71 6.42 0.00"}, "layers": [{"copies": 1, "per_nm²": 1.2, "each_further_copy_eV": {"rev-vdW-DF2": 3.11, "r²SCAN+rVV10": 3.11, "optB88-vdW": 2.91, "RPBE": 5.97, "range": "3.06 eV, 81% of their mean size (0.20 eV without RPBE)", "signs": "agree"}, "in_rev-vdW-DF2": {"copies_by_their_bonds": {"N to 1 Ni; O to 3 Ni": 1}, "bonds_to_the_slab_Å": {"N–Ni": "2.18", "O–Ni": "1.95 to 1.99"}, "mean_bader_charge_e": -0.46, "work_function_eV": 3.64, "moment_of_the_cell_μB": {"clean": 41.45, "with_it": 41.53}, "largest_move_of_a_slab_atom_Å": 0.24, "structure_Å": "C 3.65 1.02 3.35; C 2.28 1.22 2.72; O 2.43 1.39 1.30; C 1.39 0.01 3.00; N 0.02 0.04 2.42; C -0.72 1.22 2.93; C -0.68 -1.18 2.91"}}, {"copies": 2, "per_nm²": 2.4, "each_further_copy_eV": {"rev-vdW-DF2": 3.95, "r²SCAN+rVV10": 4.04, "optB88-vdW": 3.67, "RPBE": 6.43, "range": "2.76 eV, 61% of their mean size (0.37 eV without RPBE)", "signs": "agree"}, "mean_of_all_copies_eV": {"rev-vdW-DF2": 3.53, "r²SCAN+rVV10": 3.58, "optB88-vdW": 3.29, "RPBE": 6.2}, "in_rev-vdW-DF2": {"copies_by_their_bonds": {"O to 3 Ni": 1, "N to 1 Ni; O to 3 Ni": 1}, "bonds_to_the_slab_Å": {"N–Ni": "2.23", "O–Ni": "1.93 to 1.99"}, "to_the_nearest_other_copy_Å": "4.00", "mean_bader_charge_e": -0.52, "work_function_eV": 3.33, "moment_of_the_cell_μB": {"clean": 41.45, "with_it": 41.8}, "largest_move_of_a_slab_atom_Å": 0.24, "structure_Å": "C 1.37 0.63 3.25; C -0.01 1.04 2.77; O 0.02 1.36 1.37; C -0.56 2.26 3.51; N -0.70 2.05 4.95; C -1.69 1.04 5.28; C -1.00 3.31 5.62; C 1.49 5.91 3.46; C 2.80 5.74 2.71; O 2.54 5.74 1.30; C 3.49 4.44 3.06; N 4.84 4.23 2.47; C 5.79 5.23 3.00; C 5.29 2.89 2.92"}}, {"copies": 3, "per_nm²": 3.5, "each_further_copy_eV": {"rev-vdW-DF2": 4.65, "r²SCAN+rVV10": 4.57, "optB88-vdW": 4.31, "RPBE": 7.87, "range": "3.56 eV, 67% of their mean size (0.34 eV without RPBE)", "signs": "agree"}, "mean_of_all_copies_eV": {"rev-vdW-DF2": 3.9, "r²SCAN+rVV10": 3.91, "optB88-vdW": 3.63, "RPBE": 6.76}, "in_rev-vdW-DF2": {"copies_by_their_bonds": {"O to 3 Ni": 2, "N to 1 Ni; O to 3 Ni": 1}, "bonds_to_the_slab_Å": {"N–Ni": "2.23", "O–Ni": "1.96 to 2.15"}, "to_the_nearest_other_copy_Å": "3.18 to 3.21", "mean_bader_charge_e": -0.54, "work_function_eV": 3.08, "moment_of_the_cell_μB": {"clean": 41.45, "with_it": 42.13}, "largest_move_of_a_slab_atom_Å": 0.24, "structure_Å": "C 1.90 3.94 2.98; C 3.32 3.46 2.79; O 3.66 3.52 1.39; C 4.31 4.31 3.58; N 3.90 4.52 4.96; C 4.63 5.61 5.60; C 3.98 3.30 5.75; C -2.75 7.16 3.28; C -1.85 6.09 2.73; O -2.33 5.72 1.42; C -1.75 4.83 3.60; N -1.64 5.13 5.03; C -0.44 5.88 5.39; C -1.74 3.93 5.85; C 10.36 1.24 3.87; C 9.46 0.73 2.76; O 9.80 1.30 1.47; C 8.02 1.06 3.08; N 7.02 0.20 2.43; C 5.69 0.76 2.77; C 7.08 -1.16 2.99"}}, {"copies": 4, "per_nm²": 4.7, "each_further_copy_eV": {"rev-vdW-DF2": 5.16, "r²SCAN+rVV10": 5.12, "optB88-vdW": 4.81, "RPBE": 8.38, "range": "3.57 eV, 61% of their mean size (0.35 eV without RPBE)", "signs": "agree"}, "mean_of_all_copies_eV": {"rev-vdW-DF2": 4.21, "r²SCAN+rVV10": 4.21, "optB88-vdW": 3.93, "RPBE": 7.16}, "in_rev-vdW-DF2": {"copies_by_their_bonds": {"O to 3 Ni": 4}, "bonds_to_the_slab_Å": {"O–Ni": "1.97 to 2.04"}, "to_the_nearest_other_copy_Å": "3.22 to 3.35", "mean_bader_charge_e": -0.55, "work_function_eV": 3.22, "moment_of_the_cell_μB": {"clean": 41.45, "with_it": 42.6}, "largest_move_of_a_slab_atom_Å": 0.09, "structure_Å": "C 4.20 0.21 2.70; C 2.83 0.85 2.73; O 2.53 1.34 1.40; C 2.80 2.02 3.71; N 2.99 1.60 5.11; C 1.71 1.31 5.73; C 3.71 2.61 5.89; C 4.23 4.97 2.95; C 2.75 5.24 2.79; O 2.51 5.71 1.45; C 2.27 6.23 3.87; N 2.40 5.66 5.22; C 1.18 5.43 5.97; C 3.42 6.26 6.06; C 9.08 0.54 3.02; C 7.62 0.87 2.78; O 7.47 1.38 1.43; C 7.08 1.90 3.79; N 7.04 1.58 5.20; C 6.17 0.50 5.65; C 8.25 1.70 5.96; C 9.06 4.57 2.87; C 7.65 5.14 2.79; O 7.46 5.69 1.46; C 7.42 6.19 3.89; N 7.76 5.70 5.23; C 6.81 4.74 5.77; C 7.90 6.79 6.18"}}], "denser_layers": "With 5 copies PET-MAD's relaxations left no such layer: two copies came within bonding distance (48 starts); a copy rose out of contact with the slab (15 starts); a copy broke up (1 start). DFT didn't try that count. So the last row is where the search ended, and a real layer may saturate before or after it.", "whether_the_methods_agree_on_further_copies": {"margin_eV": 0.05, "on_each_member's_sign": {"agree": 4, "disagree": 0}, "on_each_pair's_order": {"agree": 6, "disagree": 0}}, "doubts": ["Some of these results are doubtful; see the notes after them."], "notes_on_the_results": {"doubts": ["The layer of 3 changes the cell's moment by +0.7 μB in rev-vdW-DF2, but by -1.4 in r²SCAN+rVV10, so their magnetic states may differ.", "The layer of 4 changes the cell's moment by +1.1 μB in rev-vdW-DF2, but by -1.3 in r²SCAN+rVV10, so their magnetic states may differ."]}, "run_times": ["a search for a fragment's layers with the learned potential PET-MAD (159 atoms): 3,055 s on 16 vCPUs (AMD EPYC).", "anneals by molecular dynamics, and relaxations with a learned potential, and not DFT, 4 runs (83 to 140 atoms): 99 to 153 s each on one shared H100.", "relaxations with a learned potential, and not DFT, 4 runs (83 to 140 atoms): 2 to 4 s each on one shared H100.", "rev-vdW-DF2 relaxation of a slab in our DFT code, 19 runs (64 to 140 atoms): 78 to 1,746 s each on 16 vCPUs (AMD EPYC, Intel Xeon).", "rev-vdW-DF2 single point on a slab in our DFT code, with a search for lower electronic states, 3 runs (64 to 83 atoms): 213 to 412 s each on 16 vCPUs (AMD EPYC, Intel Xeon).", "r²SCAN+rVV10 single point on a slab in our DFT code, with a search for lower electronic states, 2 runs (64 to 83 atoms): 610 to 792 s each on 16 vCPUs (AMD EPYC, Intel Xeon).", "optB88-vdW single point on a slab in our DFT code, with a search for lower electronic states, 2 runs (64 to 83 atoms): 243 to 477 s each on 16 vCPUs (AMD EPYC, Intel Xeon).", "RPBE single point on a slab in our DFT code, with a search for lower electronic states, 2 runs (64 to 83 atoms): 149 to 162 s each on 16 vCPUs (AMD EPYC).", "rev-vdW-DF2 single point on a slab in our DFT code, with a search for lower electronic states, 3 runs (102 to 140 atoms): 109 to 135 s each on 32 vCPUs (AMD EPYC).", "r²SCAN+rVV10 single point on a slab in our DFT code, with a search for lower electronic states, 3 runs (102 to 140 atoms): 309 to 988 s each on 32 vCPUs (AMD EPYC, Intel Xeon).", "optB88-vdW single point on a slab in our DFT code, with a search for lower electronic states, 3 runs (102 to 140 atoms): 158 to 525 s each on 32 vCPUs (AMD EPYC, Intel Xeon).", "RPBE single point on a slab in our DFT code, with a search for lower electronic states, 3 runs (102 to 140 atoms): 135 to 162 s each on 32 vCPUs (AMD EPYC, Intel Xeon)."]}